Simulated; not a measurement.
{"formula": "Co2Ni5Pd2", "space_group": "C2/m", "property": "Bader charges", "method": {"name": "r²SCAN, with Bader's analysis of the density", "program": "our DFT code", "known_error": "In our tests on over 100 crystals, our DFT code's and VASP's mean charges of an element differed by 0.01 e in the median, and by about 0.3 e at most, in perchlorates, where our DFT code's match a calculation with all the electrons."}, "notes": ["Sites are numbered by element in the order of the structure's list, and are given only where an element's atoms differ by 0.05 e or more.", "A Bader charge is not an oxidation state: in a salt it's usually smaller, and in an alloy it also counts how the atoms share the space.", "Our own script averages the atoms' charges, and gives any maximum of the density on a bond between two like atoms of a non-metal or metalloid to those atoms.", "Electrons between the atoms, as in an electride, count as an atom's unless the density has a maximum there.", "The remaining notes are on the crystal's structure and ground state.", "r²SCAN puts the magnetic metals Cr, Fe and Co too low in energy beside many of their compounds, so one that has been made can seem unstable, most of all where that element is among its competing phases.", "r²SCAN can give a metal moments that are too large, or that the real one lacks, and can choose the wrong order."], "values": {"mean_charges_e": {"Co": 0.29, "Ni": 0.04, "Pd": -0.4}, "charges_of_unlike_sites_e": {"Ni1": 0.1, "Ni2": 0.05, "Ni3": 0.01}, "mean_basin_volumes_Å3": {"Co": 10.5, "Ni": 10.9, "Pd": 14.7}}, "structure": {"cell": {"a": 10.895, "b": 3.586, "c": 5.656, "beta": 108.46}, "sites": [["Co", "4i", 0.2247, 0, 0.3325], ["Ni", "2a", 0, 0, 0], ["Ni", "4i", 0.1196, 0, 0.675], ["Ni", "4i", 0.3282, 0, 0.0019], ["Pd", "4i", 0.4428, 0, 0.6724]], "relaxed_in": "r²SCAN", "starting_structure": "a calculated one from the Alexandria database"}, "ground_state": {"method": "r²SCAN", "program": "our DFT code", "energy_above_hull_meV_per_atom": 51, "magnetic_order": "ferromagnetic"}, "run_times": {"this_property": ["Our DFT code, r²SCAN single point with Bader charges (9 atoms, 972 k-points, spin-polarised): 73 s on 16 vCPUs (AMD EPYC)."]}}